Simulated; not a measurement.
{"formula": "Ag2CuSbSe4", "space_group": "I-42m", "property": "relaxed structure and formation energy", "method": {"name": "r²SCAN+rVV10", "program": "dft", "known_error": "On compounds with a large volume per atom in our tests, it missed measured formation enthalpies by 0.06 eV per atom and volumes by 1.7% on average. Its competing phases and elements may have used one too. Put on one zero, their energies agreed within 0.13 meV per atom in nine of ten, but about one magnetic run in fifty ended in another state."}, "notes": ["A learned potential took the relaxation's first steps, and DFT finished it. No distortion of lower symmetry was looked for, except any that an order of spins or orbitals brings, so the crystal may be unstable against one.", "The values with spin–orbit coupling rest on a further run, with no atom moved. All the others leave it out.", "The hull is built from a list of measured and predicted phases of these elements, in the same method. Most of those were relaxed by a learned potential and then loosely by DFT, which in a few left the potential's cell as it was.", "In our tests the cohesive energies of 22 transition metals missed by 0.4 eV per atom on average, and a compound carries its elements' errors in proportion.", "The states at the Fermi level are averaged over about 0.1 eV.", "The formation energy is relative to fcc Ag, fcc Cu, rhombohedral Sb and trigonal Se.", "Our list of phases has no other structure of this formula, so none was compared.", "r²SCAN+rVV10 puts Cu's and Ag's filled d levels too high, so such a compound's gap is typically 0.6 to 1.1 eV too narrow, and can close."], "structure": {"cell": {"a": 5.709, "c": 12.429}, "sites": [["Ag", "4d", 0, 0.5, 0.25], ["Cu", "2a", 0, 0, 0], ["Sb", "2b", 0, 0, 0.5], ["Se", "8i", 0.2373, 0.2373, 0.1165]], "relaxed_in": "r²SCAN+rVV10", "before_relaxation": {"source": "a calculated one from the Alexandria database", "space_group": "I-42m", "cell": {"a": 5.839, "c": 12.509}, "sites": [["Ag", "4d", 0, 0.5, 0.25], ["Cu", "2a", 0, 0, 0], ["Sb", "2b", 0, 0, 0.5], ["Se", "8i", 0.236, 0.236, 0.1173]]}}, "values": {"formation_energy_eV_per_atom": -0.132, "energy_above_hull_meV_per_atom": 58, "cohesive_energy_eV_per_atom": 3.14, "band_gap_eV": 0.0, "states_at_fermi_level_per_eV_per_atom": 0.12, "unenhanced_sommerfeld_coefficient_mJ_per_K2_per_mol_of_atoms": 0.29, "density_g_per_cm3": 5.88, "volume_Å3_per_atom": 25.32, "magnetic_order": "none", "formation_energy_with_spin_orbit_eV_per_atom": -0.13, "band_gap_with_spin_orbit_eV": 0.0, "states_at_fermi_level_with_spin_orbit_per_eV_per_atom": 0.12, "dimensions_of_bonding": 3, "is_polar": false, "nearest_neighbours_Å": {"Cu–Se": 2.4, "Sb–Se": 2.57, "Ag–Se": 2.61}, "neighbours": {"Ag": "4 Se at 2.61 Å [AgSe₄ tetrahedron, angles 101 to 114°]", "Cu": "4 Se at 2.40 Å [CuSe₄ tetrahedron]", "Sb": "4 Se at 2.57 Å [SbSe₄ tetrahedron]", "Se": "1 Cu at 2.40 Å, 1 Sb at 2.57 Å and 2 Ag at 2.61 Å"}, "lowest_mixture_of_other_formulas": [{"formula": "AgSbSe2", "space_group": "C2/c", "share_of_atoms": 0.5, "formation_energy_eV_per_atom": -0.231, "structure_is_by_analogy": true}, {"formula": "Ag2Se", "space_group": "P2_12_12_1", "share_of_atoms": 0.188, "formation_energy_eV_per_atom": -0.125, "structure_is_from": "the Materials Project"}, {"formula": "CuSe2", "space_group": "Pnnm", "share_of_atoms": 0.188, "formation_energy_eV_per_atom": -0.147, "structure_is_from": "the Materials Project"}, {"formula": "CuSe", "space_group": "P-3m1", "share_of_atoms": 0.125, "formation_energy_eV_per_atom": -0.189, "structure_is_from": "our own calculations"}], "energy_above_that_mixture_meV_per_atom": 58}, "notes_on_the_results": {"notes": ["Through its 4 Se, Ag shares corners with 4 Ag (Ag–Se–Ag 101°), 4 Cu and 4 Sb. Through its 4 Se, Cu shares corners with 8 Ag and 4 Sb. Through its 4 Se, Sb shares corners with 8 Ag and 4 Cu.", "No lower state came from starting with parallel spins.", "It has no gap, as the valence and conduction bands overlap, by at least 0.29 eV.", "With spin–orbit coupling it has no gap, as the valence and conduction bands overlap by at least 0.22 eV. Without it there is none, as they overlap by at least 0.29 eV. The two overlaps come from different k-points, so a change in them needn't all be the coupling's."]}, "run_times": {"relaxation_and_ground_state": ["The learned potential PET-MAD, first guess at the structure, which DFT may not use (8 atoms): 16 s on 4 vCPUs (AMD EPYC).", "r²SCAN+rVV10 single point, 5 runs (8 atoms): from 10 s (144 k-points, light settings) to 25 s (432 k-points) on 4 vCPUs, summing to 73 s.", "r²SCAN+rVV10 relaxation (8 atoms, 200 k-points, 5 steps): 16 s on 4 vCPUs (AMD EPYC 9R45).", "r²SCAN+rVV10 single point with band energies, 2 runs (8 atoms, 245 k-points): 8 s (bands at 7 k-points) and 44 s (bands at 105 k-points) on 4 vCPUs.", "r²SCAN+rVV10 single point with band energies (8 atoms, 245 k-points, bands at 336 k-points): 16 s on 16 vCPUs (AMD EPYC).", "r²SCAN+rVV10 single point with density of states (8 atoms, 5×5×5 k-mesh, 10×10×10 k-mesh for the density of states): 23 s on 4 vCPUs (Intel Xeon Platinum 8488C).", "r²SCAN+rVV10+SOC single point with density of states (8 atoms, 5×5×5 k-mesh, 10×10×10 k-mesh for the density of states): 21 s on 16 vCPUs (AMD EPYC).", "r²SCAN+rVV10+SOC single point with band energies (8 atoms, 5×5×5 k-mesh, bands at 10 k-points): 50 s on 4 vCPUs (Intel Xeon Platinum 8259CL).", "Together these used 25 vCPU-minutes."]}}